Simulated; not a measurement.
{"material": "amorphous Ge₅₉Ba₂₂Al₁₃Ti₆ oxide", "family": "optical oxide films and glasses", "design": {"base": "Ge", "second": "Ti", "second_percent": 6, "third": "Al", "third_percent": 13, "fourth": "Ba", "fourth_percent": 22}, "nominal_atomic_percent": {"Al": 4.79, "Ba": 8.1, "Ge": 21.73, "O": 63.17, "Ti": 2.21}, "method": "One cell of this glass, which learned potentials quenched from the melt and DFT then relaxed. One cell's values scatter about the glass's. Springs kept the hot anions from pairing. So fast a quench leaves more disorder than a real glass has, and the composition may really crystallise or unmix. VASP then calculated the cells in r²SCAN+rVV10 at one k-point, without spin. A cell counts as relaxed if no force is over 0.15 eV/Å. A learned potential proposes how the ions follow a strain or a field, and directions in which it slides are pinned. That can leave one cell's modulus a fifth too high. The moduli are Voigt's averages, an upper bound. Neighbours are counted within 1.32 times the cation's usual distance to its three nearest anions, and their means are over the cations. The mean bond length averages each kind of bond's median. The formation energy is from the elements' crystals and molecules, whose runs had their own cutoff and k-meshes, with no correction. The electrons' responses are plain r²SCAN's. The spectrum is of independent electrons on a finer mesh, with the empty bands raised by HSE06's shift. Tauc's line is fitted where α is 30,000 to 200,000 per cm, and no gap is given where it ends well below the cells' lowest transitions. The index is at 633 nm, from ε∞ in a finite field, with that spectrum's dispersion.", "check_against_measurements": {"summary": "Against measurements on dense films and bulk glasses of oxides and oxynitrides, this method's mean error, and its root-mean-square error in a change, were: density 1% low and 5% (45 cases); Young's modulus 18% low and 21% (29 cases); index 1% high and 3% (34 cases); dielectric constant κ 3% low and 37% (76 cases); Tauc gap 13% low and 23% (31 cases, and 1 with no value). Over amorphous materials of all sorts, they were 1% high and 2% for 50 bond lengths, and 1% high and 13% for 53 coordination numbers. No formation energy or thermal conductivity was compared.", "properties": {"density": {"bar": "met", "least_change_taken_as_resolved": "12%"}, "Young's modulus": {"bar": "missed, with an error in a change of 21% (23% among films), against a bar of 11% and 64% for predicting no change", "least_change_taken_as_resolved": "26%"}, "refractive index": {"bar": "missed, with an error in a change of 4.1% among films, against a bar of 3.5% and 19% for predicting no change", "least_change_taken_as_resolved": "7%"}, "dielectric constant κ": {"bar": "missed, with an error in a change of 37% (45% among films), against a bar of 15% and 90% for predicting no change", "least_change_taken_as_resolved": "57%"}, "Tauc gap": {"bar": "missed, with an error in a change of 23%, against a bar of 9% and 39% for predicting no change", "least_change_taken_as_resolved": "26%"}, "mean bond length": {"bar": "missed, with an error in a change of 2.7% among films, against a bar of 2% and 22% for predicting no change", "least_change_taken_as_resolved": "4%"}, "mean coordination number": {"bar": "missed, with an error in a change of 13% (15% among films), against a bar of 10% and 69% for predicting no change", "least_change_taken_as_resolved": "17%"}}}, "atoms_in_the_cell": {"Al": 4, "Ba": 8, "Ge": 22, "O": 62, "Ti": 2}, "density_g_per_cm3": 4.356, "youngs_modulus_gpa": 50.932, "mean_coordination": 4.972, "mean_bond_length_angstrom": 2.131, "formation_energy_ev_per_atom": -2.317, "bulk_modulus_gpa": 48.615, "shear_modulus_gpa": 19.214, "failures": [], "structure_from_the_learned_potential": {"cubic_cell_side_angstrom": 11.43, "positions_angstrom": {"Al": [[8.452, 6.97, 7.336], [7.956, 4.098, 7.962], [9.004, 5.498, 2.326], [1.774, 7.981, 6.143]], "Ba": [[6.953, 4.266, 4.615], [11.105, 4.867, 6.387], [7.291, 8.429, 3.921], [3.214, 8.003, 9.917], [4.525, 10.801, 1.669], [3.669, 6.899, 3.164], [0.746, 0.671, 4.876], [6.107, 3.204, 0.335]], "Ge": [[10.575, 10.036, 10.892], [11.148, 8.368, 8.139], [10.321, 3.529, 10.103], [8.955, 9.894, 7.063], [1.125, 8.484, 1.195], [0.78, 0.765, 0.763], [7.16, 1.061, 6.971], [3.871, 10.218, 5.54], [5.768, 5.903, 9.235], [9.81, 2.673, 1.667], [3.033, 1.126, 10.049], [4.608, 6.233, 6.469], [0.927, 3.977, 2.906], [1.046, 2.33, 8.198], [8.125, 11.41, 0.948], [3.946, 3.092, 2.998], [7.414, 8.675, 9.603], [4.495, 1.761, 5.824], [6.665, 7.391, 0.733], [3.837, 3.692, 8.412], [0.362, 5.642, 0.466], [5.216, 10.755, 8.677]], "O": [[8.499, 3.797, 2.298], [1.405, 8.043, 7.891], [2.569, 9.283, 0.758], [4.522, 3.09, 4.717], [0.414, 11.207, 10.766], [0.442, 11.321, 2.257], [8.49, 9.728, 8.758], [3.05, 6.812, 5.928], [10.143, 7.004, 7.792], [2.199, 2.8, 3.281], [4.665, 4.554, 6.988], [5.657, 6.457, 5.109], [0.849, 5.304, 4.01], [2.073, 3.793, 8.133], [4.593, 4.604, 2.468], [2.021, 0.929, 8.632], [4.286, 2.114, 7.5], [7.823, 8.407, 11.268], [7.566, 2.728, 6.938], [0.276, 7.407, 5.433], [9.425, 6.021, 3.972], [8.129, 5.375, 6.756], [9.088, 10.917, 10.97], [6.772, 4.47, 9.194], [0.048, 2.321, 9.629], [4.819, 9.574, 4.277], [5.573, 8.249, 1.734], [9.533, 3.896, 8.607], [5.072, 7.04, 7.995], [1.231, 7.096, 0.031], [6.033, 0.894, 5.643], [5.791, 9.331, 9.549], [10.514, 6.0, 1.598], [0.251, 2.325, 6.696], [10.022, 10.968, 4.348], [1.164, 7.719, 2.744], [6.483, 0.503, 8.498], [5.692, 6.622, 10.88], [10.842, 3.103, 3.154], [6.621, 0.582, 0.484], [2.478, 1.05, 0.3], [8.204, 8.463, 6.375], [3.971, 2.595, 9.954], [8.281, 10.141, 2.154], [11.42, 2.316, 0.82], [7.55, 6.329, 1.797], [10.91, 8.722, 9.824], [1.483, 4.633, 1.352], [9.222, 1.024, 1.907], [4.175, 5.084, 9.528], [2.258, 9.549, 5.554], [10.123, 8.56, 3.391], [3.403, 0.507, 5.251], [11.234, 5.014, 10.392], [10.922, 9.193, 0.988], [4.496, 10.125, 7.219], [9.182, 3.176, 11.383], [8.5, 0.04, 6.535], [10.699, 9.778, 7.147], [4.732, 1.841, 2.152], [4.043, 11.105, 9.934], [7.475, 7.091, 8.833]], "Ti": [[11.06, 7.048, 3.77], [10.118, 10.336, 2.796]]}}, "structure_relaxed_by_dft": {"cubic_cell_side_angstrom": 11.405, "positions_angstrom": {"Al": [[8.446, 6.97, 7.306], [7.934, 4.107, 7.939], [8.99, 5.515, 2.328], [1.777, 7.955, 6.107]], "Ba": [[6.96, 4.236, 4.584], [11.07, 4.829, 6.36], [7.243, 8.398, 3.933], [3.219, 8.045, 9.87], [4.525, 10.775, 1.681], [3.678, 6.883, 3.113], [0.718, 0.558, 4.898], [6.091, 3.207, 0.315]], "Ge": [[10.548, 10.011, 10.86], [11.155, 8.351, 8.109], [10.281, 3.489, 10.082], [8.988, 9.91, 7.012], [1.118, 8.471, 1.19], [0.755, 0.759, 0.786], [7.151, 1.08, 6.959], [3.867, 10.206, 5.55], [5.756, 5.919, 9.206], [9.749, 2.671, 1.668], [3.015, 1.138, 10.068], [4.606, 6.219, 6.427], [0.919, 3.938, 2.912], [1.043, 2.297, 8.175], [8.078, 11.391, 0.94], [3.937, 3.075, 2.988], [7.437, 8.686, 9.562], [4.477, 1.775, 5.824], [6.67, 7.42, 0.72], [3.823, 3.697, 8.406], [0.385, 5.609, 0.467], [5.211, 10.771, 8.686]], "O": [[8.461, 3.827, 2.276], [1.435, 8.0, 7.856], [2.554, 9.293, 0.759], [4.515, 3.1, 4.709], [0.434, 11.169, 10.761], [0.377, 11.282, 2.272], [8.54, 9.728, 8.726], [3.056, 6.803, 5.858], [10.132, 6.992, 7.776], [2.189, 2.759, 3.296], [4.642, 4.542, 6.962], [5.663, 6.428, 5.062], [0.855, 5.286, 4.002], [2.054, 3.777, 8.124], [4.571, 4.592, 2.439], [2.027, 0.898, 8.631], [4.281, 2.108, 7.51], [7.849, 8.419, 11.233], [7.539, 2.752, 6.905], [0.266, 7.401, 5.42], [9.419, 5.974, 3.987], [8.112, 5.377, 6.732], [9.09, 10.941, 10.953], [6.751, 4.471, 9.172], [0.036, 2.28, 9.607], [4.819, 9.553, 4.288], [5.558, 8.262, 1.717], [9.512, 3.881, 8.577], [5.078, 7.051, 7.942], [1.264, 7.065, 0.048], [6.011, 0.882, 5.642], [5.805, 9.328, 9.524], [10.523, 5.97, 1.622], [0.263, 2.283, 6.656], [9.941, 10.816, 4.381], [1.164, 7.735, 2.76], [6.497, 0.526, 8.502], [5.692, 6.641, 10.852], [10.797, 3.077, 3.159], [6.574, 0.561, 0.427], [2.461, 1.071, 0.351], [8.215, 8.47, 6.354], [3.954, 2.613, 9.962], [8.222, 10.104, 2.142], [11.354, 2.306, 0.817], [7.558, 6.371, 1.8], [10.954, 8.706, 9.801], [1.498, 4.584, 1.354], [9.118, 1.045, 1.953], [4.153, 5.113, 9.496], [2.244, 9.54, 5.55], [10.048, 8.475, 3.345], [3.382, 0.516, 5.251], [11.182, 4.983, 10.385], [10.87, 9.142, 0.979], [4.472, 10.115, 7.241], [9.117, 3.128, 11.344], [8.526, 0.098, 6.529], [10.736, 9.781, 7.12], [4.753, 1.826, 2.164], [4.045, 11.097, 9.964], [7.473, 7.09, 8.803]], "Ti": [[11.044, 7.007, 3.76], [10.047, 10.252, 2.792]]}}, "run_times": ["melt and quench on the learned potential PET-MAD-S 1.6 (with VASP's single points, to correct its pressure), 6 runs (98 to 103 atoms): 8,155 to 11,718 s each on 4 vCPUs (AMD EPYC).", "r²SCAN+rVV10 relaxation in VASP, 6 runs (98 to 103 atoms): 1,591 to 5,415 s each on 16 vCPUs (AMD EPYC).", "r²SCAN response to a field in VASP, 4 runs (98 to 103 atoms): 2,145 to 3,955 s each on 16 vCPUs (AMD EPYC, Intel Xeon).", "r²SCAN+rVV10 force constants in VASP, 4 runs (98 to 103 atoms): 1,260 to 2,560 s each on 16 vCPUs (AMD EPYC, Intel Xeon).", "r²SCAN+rVV10 elastic constants in VASP, 6 runs (98 to 103 atoms): 1,905 to 5,343 s each on 16 vCPUs (AMD EPYC, Intel Xeon).", "HSE06 levels in VASP, 4 runs (98 to 103 atoms): 334 to 547 s each on 16 vCPUs (AMD EPYC, Intel Xeon).", "r²SCAN optical spectrum in VASP, 4 runs (98 to 103 atoms): 1,056 to 2,341 s each on 16 vCPUs (AMD EPYC, Intel Xeon)."]}